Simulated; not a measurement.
{"formula": "LaSc0.75Pd0.25O3", "space_group": "Pnma", "property": "random alloy", "of": {"alloy": "LaSc1-xPdxO3", "x": 0.25}, "method": {"name": "r²SCAN on a special quasirandom cell of 80 atoms, at 0 K and without the entropy of mixing; the gap is HSE06's without spin–orbit coupling, from that cell's highest filled level to its lowest empty one", "program": "The DFT code, and icet 4.0 for the arrangement", "known_error": "In our one test on a magnet of a 4d or 5d metal HSE06's gap was about 2 eV wider than the measured one, and in 44 magnetic insulators of 3d metals it missed by 0.7 eV on average."}, "notes": ["The gap is that of one small arrangement, whose outermost levels may lie on a few atoms, so it can differ in a larger cell.", "In our tests two codes' mixing energies differed by up to 1.3 meV per atom, which here would be 0.03 eV in the interaction parameter.", "Without a U, r²SCAN's gap in a compound with moments on an open d shell can be several times too narrow, or missing.", "HSE06 can hold up the moments of an open d shell, and open a false gap in a compound that is really a metal, or make a real gap far too wide.", "The cell holds only 4 Pd atoms, so it is a rough stand-in for a random alloy.", "The distances are means over each shared site's 6 nearest atoms."], "caution": "Some of these results are doubtful; see the notes after them.", "structure": {"cell": {"a": 5.815, "b": 8.04, "c": 5.671}, "sites": [["La", "4c", 0.048, 0.25, 0.4885], [{"Sc": 0.75, "Pd": 0.25}, "4a", 0, 0, 0], ["O", "4c", 0.4679, 0.25, 0.5971], ["O", "8d", 0.2029, 0.5511, 0.7037]], "relaxed_in": "r²SCAN", "starting_structure": "one between the relaxed LaScO3 and LaPdO3, both begun in the structure of LaScO3, which is a measured one from the Crystallography Open Database"}, "values": {"band_gap_eV": 1.69, "mixing_energy_meV_per_atom": 12.1, "interaction_parameter_eV_per_shared_site": 0.322, "formation_energy_eV_per_atom": -3.4, "net_spin_moment_μB_per_atom": 0.02, "mean_sizes_of_spin_moments_in_atomic_spheres_μB": {"Pd": 0.39}, "density_g_per_cm3": 6.19, "volume_Å3_per_atom": 13.26, "volume_above_vegards_law_percent": 0.1, "mean_nearest_neighbour_distances_Å": {"Sc–O": 2.1, "Pd–O": 2.1}}, "ground_state": {"method": "r²SCAN", "program": "dft", "energy_above_hull_meV_per_atom": 22}, "notes_on_the_results": {"notes": ["Among measured and predicted phases the hull is of LaScO3 (Pnma), La2Pd2O7 (Fd-3m) and La2Pd2O5 (P4_2/m), and lies 10 meV per atom below the end members in this structure, from which the mixing energy is taken.", "Neither end member was found to have moments, and the cell was started with parallel spins on Pd. Another cell, which was started without spin, gave a mixing energy of 13.1 meV per atom, at x = 0.25. No other start was tried, so a lower state may exist.", "The structure is the supercell's average, in LaScO3's symmetry, and the atoms lie up to 0.19 Å from its sites. A learned potential took the relaxation's first steps, and DFT finished it.", "The formation energy is relative to double hcp La, hcp Sc (ferromagnetic in r²SCAN, unlike the real metal; the moments lower that metal by about 40 meV per Sc atom), fcc Pd (ferromagnetic in r²SCAN, unlike the real metal; the moments lower that metal by about 10 meV per Pd atom) and O₂ molecules."]}, "run_times": {"this_property": ["r²SCAN single point, 2 runs (20 atoms): 14 s (36 k-points, spin-polarised) and 15 s (150 k-points) on 4 vCPUs (AMD EPYC).", "r²SCAN relaxation (20 atoms, 36 k-points, 5 steps): 15 s on 4 vCPUs (AMD EPYC).", "r²SCAN single point with band energies (20 atoms, 36 k-points, bands at 72 k-points): 9 s on 16 vCPUs (AMD EPYC).", "r²SCAN single point with band energies, 2 runs (20 atoms, 36 k-points): 11 s (bands at 15 k-points) and 14 s (bands at 19 k-points) on 4 vCPUs (AMD EPYC).", "The learned potential PET-MAD, first guess at the structure, which DFT may not use (20 atoms): 13 s on 4 vCPUs (Intel Xeon).", "r²SCAN single point, 7 runs (20 atoms): from 12 s (72 k-points, light settings) to 31 s (36 k-points, spin-polarised) on 4 vCPUs (AMD EPYC), summing to 2.6 min.", "r²SCAN single point, 31 runs: from 8 s (20 atoms, 72 k-points, spin-polarised, light settings) to 13 min (80 atoms, 108 k-points, spin-polarised) on 16 vCPUs (AMD EPYC), summing to 34 min.", "r²SCAN relaxation, 10 runs: from 13 s (20 atoms, 72 k-points, spin-polarised, 2 steps) to 19 min (80 atoms, 60 k-points, spin-polarised, 7 steps) on 16 vCPUs (AMD EPYC), summing to 35 min.", "r²SCAN single point with band energies, 4 runs: from 19 s (20 atoms, 200 k-points, bands at 148 k-points) to 21 min (80 atoms, 108 k-points, bands at 122 k-points, spin-polarised) on 16 vCPUs (AMD EPYC), summing to 54 min.", "The learned potential PET-OMat, relaxations of the shaken end members, with the choice of their supercell (80 atoms): 23 s on 4 vCPUs (Intel Xeon).", "icet and the learned potential PET-OMat, search for a special quasirandom structure, and its relaxation to start DFT from (80 atoms): 42 s on 4 vCPUs (Intel Xeon).", "r²SCAN relaxation, unconverged, 5 runs (80 atoms, 60 k-points): from 10 min (7 steps) to 28 min (spin-polarised, 6 steps) on 16 vCPUs (AMD EPYC), summing to 88 min.", "HSE06 single point with band energies (80 atoms, 4 k-points, bands at 3 k-points, spin-polarised): 3.6 min on 32 vCPUs (AMD EPYC).", "Together these used 59 vCPU-hours.", "Its runs, timed or not, include those on its pure end members."]}}